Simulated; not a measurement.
{"formula": "LiAgC2", "space_group": "P-6m2", "property": "band gap", "method": {"name": "HSE06, without phonons or spin–orbit coupling, but for the values that name the coupling", "program": "dft", "known_error": "In our tests on 80 compounds of Cu or Ag, HSE06 missed the measured gap by 0.35 eV on average, and was usually too narrow."}, "structure": {"cell": {"a": 3.773, "c": 5.316}, "sites": [["Li", "1a", 0, 0, 0], ["Ag", "1d", "1/3", "2/3", 0.5], ["C", "2h", "1/3", "2/3", 0.1165]], "relaxed_in": "r²SCAN", "starting_structure": "a calculated one from the Materials Project"}, "values": {"band_gap_eV": 2.25, "gap_type": "indirect", "valence_top_at": "K", "conduction_bottom_at": "L", "least_direct_gap_eV": 3.31, "least_direct_gap_at": "L", "band_gap_with_spin_orbit_eV": 2.24}, "ground_state": {"method": "r²SCAN", "program": "dft", "energy_above_hull_meV_per_atom": 428, "band_gap_eV": 1.51, "magnetic_order": "none"}, "notes_on_the_results": {"notes": ["The gap with spin–orbit coupling is HSE06's, less the 0.01 eV that the coupling takes from the gap in r²SCAN on this structure."]}, "run_times": {"this_property": ["HSE06 single point with band energies (4 atoms, 180 k-points, bands at 1 k-point): 10 s on 16 vCPUs (Intel Xeon).", "r²SCAN+SOC single point with band energies (4 atoms, 180 k-points, with a search for the band edges over many further k-points): 11 s on 4 vCPUs (Intel Xeon).", "Together these used 3.4 vCPU-minutes.", "Of these, the runs added for a study of the band edges with spin–orbit coupling (methods run: r²SCAN+SOC) used 44 vCPU-seconds.", "A calculation may also rest on runs that weren't added for it."]}}